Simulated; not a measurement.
{"formula": "Ca(ClO4)2·4H2O", "space_group": "P-1", "property": "electric field gradients and quadrupole couplings", "method": {"name": "r²SCAN+rVV10", "program": "dft", "known_error": "In our tests on 74 crystals, 83 quadrupole couplings of various elements lay typically 10% from the measured ones, and within 25% four times in five, though small ones can be far off."}, "notes": ["The gradients are for atoms at rest. Vzz is the tensor's principal value of largest size. A coupling is the size of eQVzz/h, for the isotope's tabulated quadrupole moment Q (Stone, IAEA, INDC(NDS)-0833, 2021). A site's number counts its element's sites in the structure's order.", "Our tests had no ²H. Where water or a CH₃, NH₃ or NH₄ group turns, a measured coupling is an average, and can be far smaller.", "The remaining notes are on the crystal's structure and ground state.", "The gap in r²SCAN+rVV10 is typically 20 to 30% too narrow, by our tests."], "caution": "Some of these results are doubtful; see the notes after them.", "structure": {"cell": {"a": 5.329, "b": 7.8, "c": 11.251, "alpha": 81.65, "beta": 90.4, "gamma": 89.54}, "sites": [["Ca", "2i", 0.0105, 0.2673, 0.2583], ["H", "2i", 0.1763, 0.5925, 0.3211], ["H", "2i", 0.1703, 0.996, 0.8827], ["H", "2i", 0.2955, 0.9403, 0.2881], ["H", "2i", 0.2956, 0.8278, 0.9486], ["H", "2i", 0.3153, 0.5875, 0.2018], ["H", "2i", 0.3153, 0.6847, 0.543], ["H", "2i", 0.4312, 0.5591, 0.6494], ["H", "2i", 0.4554, 0.0616, 0.1972], ["Cl", "2i", 0.1818, 0.1656, 0.5837], ["Cl", "2i", 0.2616, 0.3371, 0.9388], ["O", "2i", 0.069, 0.7737, 0.3909], ["O", "2i", 0.0667, 0.2243, 0.9066], ["O", "2i", 0.1852, 0.9777, 0.6051], ["O", "2i", 0.2398, 0.2245, 0.459], ["O", "2i", 0.2395, 0.3597, 0.0636], ["O", "2i", 0.2441, 0.5043, 0.8648], ["O", "2i", 0.2448, 0.886, 0.8695], ["O", "2i", 0.2618, 0.514, 0.2744], ["O", "2i", 0.2744, 0.6138, 0.6178], ["O", "2i", 0.287, 0.0453, 0.2308], ["O", "2i", 0.3645, 0.2311, 0.6594], ["O", "2i", 0.4934, 0.738, 0.0799]], "relaxed_in": "r²SCAN+rVV10", "starting_structure": "a calculated one from the Materials Project"}, "values": {"sites": {"Ca": {"Vzz_1e21_V_per_m2": -3.15, "asymmetry": 0.58, "isotope": "43Ca", "quadrupole_coupling_size_MHz": 3.1, "highest_NQR_line_MHz": 0.642}, "H1": {"Vzz_1e21_V_per_m2": 3.69, "asymmetry": 0.11, "isotope": "2H", "quadrupole_coupling_size_MHz": 0.255, "highest_NQR_line_MHz": 0.199}, "H2": {"Vzz_1e21_V_per_m2": 3.76, "asymmetry": 0.11, "isotope": "2H", "quadrupole_coupling_size_MHz": 0.26, "highest_NQR_line_MHz": 0.202}, "H3": {"Vzz_1e21_V_per_m2": 4.11, "asymmetry": 0.1, "isotope": "2H", "quadrupole_coupling_size_MHz": 0.284, "highest_NQR_line_MHz": 0.22}, "H4": {"Vzz_1e21_V_per_m2": 3.72, "asymmetry": 0.12, "isotope": "2H", "quadrupole_coupling_size_MHz": 0.257, "highest_NQR_line_MHz": 0.2}, "H5": {"Vzz_1e21_V_per_m2": 3.81, "asymmetry": 0.11, "isotope": "2H", "quadrupole_coupling_size_MHz": 0.264, "highest_NQR_line_MHz": 0.205}, "H6": {"Vzz_1e21_V_per_m2": 4.25, "asymmetry": 0.11, "isotope": "2H", "quadrupole_coupling_size_MHz": 0.294, "highest_NQR_line_MHz": 0.228}, "H7": {"Vzz_1e21_V_per_m2": 3.61, "asymmetry": 0.13, "isotope": "2H", "quadrupole_coupling_size_MHz": 0.25, "highest_NQR_line_MHz": 0.196}, "H8": {"Vzz_1e21_V_per_m2": 3.49, "asymmetry": 0.14, "isotope": "2H", "quadrupole_coupling_size_MHz": 0.241, "highest_NQR_line_MHz": 0.189}, "Cl1": {"Vzz_1e21_V_per_m2": -1.25, "asymmetry": 0.65, "Vzz_axis": "towards a neighbouring O", "isotope": "35Cl", "quadrupole_coupling_size_MHz": 2.46, "highest_NQR_line_MHz": 1.31}, "Cl2": {"Vzz_1e21_V_per_m2": -0.45, "asymmetry": 0.56, "Vzz_axis": "at 24° to its shortest bond (to O)", "isotope": "35Cl", "quadrupole_coupling_size_MHz": 0.896, "highest_NQR_line_MHz": 0.471}, "O1": {"Vzz_1e21_V_per_m2": 20.0, "asymmetry": 0.03, "isotope": "17O", "quadrupole_coupling_size_MHz": 12.4, "highest_NQR_line_MHz": 3.72}, "O2": {"Vzz_1e21_V_per_m2": 19.5, "asymmetry": 0.06, "isotope": "17O", "quadrupole_coupling_size_MHz": 12.1, "highest_NQR_line_MHz": 3.62}, "O3": {"Vzz_1e21_V_per_m2": 19.8, "asymmetry": 0.07, "isotope": "17O", "quadrupole_coupling_size_MHz": 12.2, "highest_NQR_line_MHz": 3.67}, "O4": {"Vzz_1e21_V_per_m2": 19.8, "asymmetry": 0.03, "isotope": "17O", "quadrupole_coupling_size_MHz": 12.2, "highest_NQR_line_MHz": 3.67}, "O5": {"Vzz_1e21_V_per_m2": 19.7, "asymmetry": 0.0, "isotope": "17O", "quadrupole_coupling_size_MHz": 12.2, "highest_NQR_line_MHz": 3.65}, "O6": {"Vzz_1e21_V_per_m2": 19.8, "asymmetry": 0.01, "isotope": "17O", "quadrupole_coupling_size_MHz": 12.2, "highest_NQR_line_MHz": 3.67}, "O7": {"Vzz_1e21_V_per_m2": -13.4, "asymmetry": 0.83, "isotope": "17O", "quadrupole_coupling_size_MHz": 8.31, "highest_NQR_line_MHz": 2.26}, "O8": {"Vzz_1e21_V_per_m2": -13.5, "asymmetry": 0.81, "isotope": "17O", "quadrupole_coupling_size_MHz": 8.34, "highest_NQR_line_MHz": 2.28}, "O9": {"Vzz_1e21_V_per_m2": -14.5, "asymmetry": 0.78, "isotope": "17O", "quadrupole_coupling_size_MHz": 8.98, "highest_NQR_line_MHz": 2.46}, "O10": {"Vzz_1e21_V_per_m2": -14.0, "asymmetry": 0.79, "isotope": "17O", "quadrupole_coupling_size_MHz": 8.67, "highest_NQR_line_MHz": 2.37}, "O11": {"Vzz_1e21_V_per_m2": 19.3, "asymmetry": 0.04, "isotope": "17O", "quadrupole_coupling_size_MHz": 11.9, "highest_NQR_line_MHz": 3.58}, "O12": {"Vzz_1e21_V_per_m2": 19.9, "asymmetry": 0.06, "isotope": "17O", "quadrupole_coupling_size_MHz": 12.3, "highest_NQR_line_MHz": 3.69}}}, "ground_state": {"method": "r²SCAN+rVV10", "program": "dft", "energy_above_hull_meV_per_atom": 31, "magnetic_order": "none"}, "notes_on_the_results": {"notes": ["By Löwdin's projections, Cl1's p orbital along the axis of Vzz holds 1.00 electrons, and the two across it 1.00 each on average; Cl2's p orbital along the axis of Vzz holds 1.00 electrons, and the two across it 1.00 each on average. These counts move charge from anions to cations, so they compare only between sites with like neighbours, and to about 0.03 electron. In our tests an imbalance of under 0.2 electron followed the gradient poorly.", "Where the asymmetry is near 1, Vzz's sign and axis say little."]}, "run_times": {"this_property": ["r²SCAN+rVV10 single point with electric field gradients (46 atoms, 96 k-points): 28 s on 16 vCPUs (AMD EPYC).", "r²SCAN+rVV10 single point (46 atoms, 96 k-points): 42 s on 16 vCPUs (AMD EPYC).", "Together these used 19 vCPU-minutes."]}}